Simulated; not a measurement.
{"material": "amorphous SiO₂/largely crystalline HfO₂ with an oxide layer of 50% Nd and 50% P", "family": "dipole layers between amorphous silica and largely crystalline hafnia", "design": {"dopant": "Nd", "codopant": "P", "share": 50}, "added_cations_1e14_per_cm2": {"Nd": 3.63, "P": 3.63}, "method": "Learned potentials made this structure. NEP89 quenched the two films, and PET-MAD relaxed them, and then, with every mass set to 25 u, melted the middle of the stack at 5000 K, held it at 3200 K for 4.5 ps, cooled it to 1400 K in 9 ps and then to 100 K, and relaxed it. r²SCAN in our DFT code at 500 eV (PAW, Γ point, dipole correction) then relaxed it for up to 12 steps, towards 0.12 eV/Å. Atoms tagged 0 stayed where the potentials put them, and those tagged 2 moved as one body. The undoped stacks' and crystalline oxides' values were calculated beforehand in our DFT code, with the same PAW files. A threshold shift is the vacuum step of a blank, which is the same stack with a layer of HfO₂, less this stack's. The learned potential is poor for open 4f shells, so it melted La in place of Nd, and only the DFT relaxation tells the two apart. There Nd is trivalent, with its 4f electrons held in the core, so their levels are left out of the gap. In trials with P alone, no chain of bonds joined the silica to the hafnia in 3 of 16 cells. The shift of such a cell is that of two separate faces with the oxide between them, and not of a bonded gate stack.", "check_against_measurements": "This method missed its check: for six elements, differences between mean shifts were 0.32 V off, where 0.25 was allowed and predicting no change gives 0.44. That supports a large change's direction, and not its size. The other quantities are unchecked. No measured shift was compared for Nd. No measured shift was compared for P.", "limits": "There is no silicon channel, gate metal or fixed charge, and the layer was put at the interface by hand. The potentials have no explicit long-range electrostatics. PET-MAD's energies favour large dipoles more than r²SCAN's do, so it probably exaggerates differences between layers. The slab's free faces can set its gap. The melt's height is fixed by an assumed volume for each oxide, which the added thickness mostly repeats.", "note": "This is one small glass. Its step scatters from glass to glass by 0.6 to 1.2 V, depending on the layer, so only the mean of many is a prediction. A state's shares are as our DFT code divides it among the atoms, and another division would give other shares.", "caution": "Some of these results are doubtful; see the notes after them.", "zero_of_the_shifts": "The blank only adds HfO₂ to HfO₂, which should shift nothing, yet its vacuum step lies 0.26 ± 0.05 V from that of the stack with no layer, for an unknown cause. So the zero of these shifts is unsure by about that much, and those from the blank were mostly more negative than the measured ones.", "threshold_shift_of_all_cells_V": {"mean": -0.519, "standard_error": 0.081, "cells": 128, "mean_from_the_stack_with_no_layer": -0.254}, "r2SCAN": {"vacuum_step_hafnia_less_silica_eV": -2.44, "slab_gap_eV": 3.32, "highest_filled_state_shares": {"O": 0.94, "Si": 0.06, "Hf": 0.0, "Nd": 0.0, "P": 0.0}, "lowest_empty_state_shares": {"O": 0.44, "Si": 0.0, "Hf": 0.53, "Nd": 0.02, "P": 0.01}, "threshold_shift_V": 0.795, "largest_force_left_eV_per_angstrom": 0.082, "dopants": {"Nd": {"effective_coordination_number": 4.55, "oxygen_bond_angstrom": 2.353, "share_of_its_oxygens_on_Si": 0.23, "share_of_its_oxygens_on_Hf": 0.55}, "P": {"effective_coordination_number": 3.94, "oxygen_bond_angstrom": 1.54, "share_of_its_oxygens_on_Si": 0.06, "share_of_its_oxygens_on_Hf": 0.56}}, "Si_O_Si_bridges": 47, "oxygens_on_one_Si": 3, "O_O_bonds": 0}, "structure_from_the_learned_potentials": {"cell_angstrom": [10.5, 10.5, 30.0], "elements": "O Si Si O O Si Si O O Si O O Si O O O O O Si O O O O O O O O O Si O O Si O O O Si Si O O O Si O O O Si O O Si O O Si Si Si O Si O O O O Si O O Si Si Si O Si Si O O O O O O Hf O Hf Hf O O O O Hf Hf O Hf O O O O O O Hf Hf O O Hf Hf O O Hf O O Hf Hf O O O O Hf Hf O O Hf O O Hf O O O O O Hf O O Hf O Hf O Hf O O O O Hf O O O Hf O O O O Hf Nd Nd O O P O O O P O O O P O O O O O O P Nd O Nd O", "tags": "011101000001011010001111010101010000000011110111101000111001010111011001112211222121221112221211221122122221111211211122121212111222221211221121111111111111111111111111", "positions_angstrom": [[0.079, 10.281, 7.781], [5.765, 3.962, 11.658], [9.674, 6.672, 11.545], [1.094, 3.557, 9.989], [1.404, 2.57, 7.577], [6.834, 3.848, 9.058], [5.028, 10.358, 7.145], [2.867, 2.865, 5.467], [10.083, 4.404, 7.8], [9.795, 4.608, 6.189], [2.537, 8.238, 8.549], [8.251, 3.658, 9.877], [1.362, 2.436, 5.955], [9.532, 10.074, 11.939], [4.422, 10.163, 11.285], [9.0, 10.304, 5.622], [10.344, 6.813, 10.138], [5.268, 10.115, 8.724], [1.043, 3.939, 8.377], [8.203, 4.44, 5.838], [8.71, 9.249, 9.53], [8.925, 5.277, 11.973], [2.767, 0.067, 14.062], [0.86, 9.296, 10.212], [4.459, 1.349, 6.841], [1.319, 1.196, 11.551], [0.972, 0.906, 5.565], [5.525, 7.846, 10.091], [0.024, 10.211, 6.143], [5.861, 5.579, 11.536], [4.045, 9.175, 6.612], [8.571, 3.767, 11.457], [6.815, 3.069, 7.621], [0.403, 8.743, 5.622], [2.076, 5.134, 7.982], [9.358, 0.05, 8.833], [3.682, 5.298, 8.204], [0.218, 3.483, 5.428], [10.279, 6.094, 5.739], [7.656, 1.917, 5.502], [5.518, 6.239, 10.064], [0.378, 6.659, 12.711], [2.943, 5.776, 12.894], [1.876, 3.457, 12.572], [0.621, 7.326, 6.362], [4.079, 5.534, 9.746], [4.491, 3.493, 12.577], [5.456, 9.498, 10.247], [6.862, 9.848, 11.13], [2.228, 7.192, 6.151], [0.283, 0.075, 10.98], [4.264, 2.882, 6.313], [7.805, 0.562, 6.367], [8.265, 0.832, 7.912], [0.935, 2.796, 11.431], [5.728, 3.276, 10.163], [6.555, 5.476, 9.013], [6.435, 10.212, 6.363], [4.238, 3.925, 7.57], [1.984, 6.949, 12.3], [4.31, 6.599, 7.45], [2.136, 7.178, 10.742], [3.308, 7.849, 7.16], [3.108, 4.22, 13.339], [1.123, 7.795, 9.415], [9.951, 1.039, 9.936], [7.058, 3.302, 6.05], [8.367, 9.231, 11.127], [2.374, 8.307, 13.144], [5.545, 3.432, 5.433], [0.199, 7.421, 7.947], [9.873, 2.938, 11.927], [9.682, 7.299, 20.834], [4.51, 3.799, 21.001], [4.251, 3.783, 23.046], [0.369, 3.786, 24.52], [5.792, 9.106, 20.387], [3.144, 7.164, 19.405], [5.666, 5.538, 22.563], [3.137, 5.533, 22.758], [2.811, 0.282, 24.568], [6.574, 8.033, 15.835], [6.915, 2.032, 24.146], [0.413, 5.682, 20.35], [8.388, 5.533, 22.758], [6.916, 9.032, 24.146], [7.188, 3.402, 12.284], [1.671, 0.338, 20.159], [7.848, 3.626, 15.706], [8.06, 7.281, 24.57], [5.62, 3.786, 24.518], [5.664, 2.036, 22.561], [8.063, 10.474, 18.227], [1.666, 9.03, 24.148], [6.862, 0.451, 19.836], [6.746, 8.851, 18.378], [1.665, 5.532, 24.148], [4.252, 7.283, 23.047], [9.728, 0.278, 20.972], [1.589, 8.661, 18.602], [1.665, 2.032, 24.146], [0.37, 0.286, 24.519], [9.556, 5.684, 18.92], [9.503, 3.783, 23.046], [9.502, 7.284, 23.046], [0.369, 7.287, 24.522], [0.415, 2.037, 22.562], [8.443, 9.609, 16.354], [6.956, 7.431, 20.634], [8.273, 7.274, 19.124], [5.761, 5.436, 20.361], [3.138, 9.032, 22.758], [1.656, 5.901, 18.631], [3.197, 0.305, 18.681], [8.061, 0.282, 24.569], [10.048, 3.77, 20.849], [1.434, 7.363, 16.962], [6.852, 3.533, 20.055], [2.81, 7.28, 24.571], [3.137, 2.035, 22.757], [6.952, 5.763, 18.711], [8.387, 9.034, 22.758], [4.931, 8.633, 16.884], [2.811, 3.782, 24.572], [1.687, 7.325, 20.792], [9.501, 0.284, 23.045], [4.469, 0.242, 20.872], [5.477, 2.095, 20.421], [9.368, 9.119, 19.002], [4.251, 0.284, 23.045], [5.619, 0.287, 24.519], [0.416, 5.537, 22.564], [8.388, 2.034, 22.756], [5.619, 7.286, 24.522], [0.465, 9.071, 20.356], [0.416, 9.036, 22.562], [4.236, 10.419, 16.984], [4.289, 5.5, 18.996], [6.916, 5.532, 24.148], [5.666, 9.036, 22.563], [4.496, 7.256, 20.929], [8.456, 7.734, 11.721], [8.061, 3.782, 24.57], [0.334, 1.866, 20.531], [8.246, 3.91, 18.272], [9.492, 5.444, 14.766], [4.128, 2.032, 18.874], [3.237, 3.962, 14.9], [0.632, 2.165, 17.755], [4.249, 8.918, 18.998], [9.876, 1.507, 18.538], [0.74, 5.952, 15.823], [2.74, 9.094, 14.439], [7.375, 1.641, 17.133], [8.732, 7.674, 14.613], [6.207, 1.774, 14.84], [6.728, 2.578, 16.01], [3.42, 7.229, 17.129], [4.151, 8.678, 14.889], [1.692, 8.769, 15.517], [5.65, 3.374, 16.783], [0.131, 3.102, 16.708], [1.68, 1.111, 17.371], [8.113, 8.164, 15.914], [3.477, 4.004, 17.31], [8.695, 7.179, 16.981], [4.68, 0.859, 13.14], [1.304, 2.943, 18.951]]}, "structure_after_r2SCAN": {"cell_angstrom": [10.5, 10.5, 30.0], "elements": "O Si Si O O Si Si O O Si O O Si O O O O O Si O O O O O O O O O Si O O Si O O O Si Si O O O Si O O O Si O O Si O O Si Si Si O Si O O O O Si O O Si Si Si O Si Si O O O O O O Hf O Hf Hf O O O O Hf Hf O Hf O O O O O O Hf Hf O O Hf Hf O O Hf O O Hf Hf O O O O Hf Hf O O Hf O O Hf O O O O O Hf O O Hf O Hf O Hf O O O O Hf O O O Hf O O O O Hf Nd Nd O O P O O O P O O O P O O O O O O P Nd O Nd O", "tags": "011101000001011010001111010101010000000011110111101000111001010111011001112211222121221112221211221122122221111211211122121212111222221211221121111111111111111111111111", "positions_angstrom": [[0.079, 10.281, 7.781], [5.765, 3.912, 11.607], [9.579, 6.633, 11.479], [1.046, 3.508, 9.976], [1.404, 2.57, 7.577], [6.85, 3.833, 9.039], [5.028, 10.358, 7.145], [2.867, 2.865, 5.467], [10.083, 4.404, 7.8], [9.795, 4.608, 6.189], [2.537, 8.238, 8.549], [8.272, 3.537, 9.811], [1.362, 2.436, 5.955], [9.515, 9.965, 11.923], [4.378, 10.109, 11.237], [9.0, 10.304, 5.622], [10.227, 6.854, 10.08], [5.268, 10.115, 8.724], [1.043, 3.939, 8.377], [8.203, 4.44, 5.838], [8.712, 9.238, 9.494], [8.845, 5.207, 11.856], [2.697, -0.186, 13.961], [0.899, 9.214, 10.234], [4.459, 1.349, 6.841], [1.3, 1.12, 11.568], [0.972, 0.906, 5.565], [5.525, 7.815, 10.085], [0.024, 10.211, 6.143], [5.858, 5.53, 11.544], [4.045, 9.175, 6.612], [8.542, 3.681, 11.38], [6.815, 3.069, 7.621], [0.403, 8.743, 5.622], [2.076, 5.134, 7.982], [9.358, 0.05, 8.833], [3.682, 5.298, 8.204], [0.218, 3.483, 5.428], [10.279, 6.094, 5.739], [7.656, 1.917, 5.502], [5.553, 6.211, 10.07], [0.351, 6.466, 12.562], [2.919, 5.681, 12.824], [1.837, 3.377, 12.508], [0.621, 7.326, 6.362], [4.129, 5.486, 9.734], [4.453, 3.404, 12.446], [5.446, 9.468, 10.224], [6.844, 9.842, 11.079], [2.228, 7.192, 6.151], [0.282, -0.03, 10.994], [4.264, 2.882, 6.313], [7.805, 0.562, 6.367], [8.265, 0.832, 7.912], [0.885, 2.707, 11.388], [5.736, 3.247, 10.113], [6.621, 5.465, 9.039], [6.435, 10.212, 6.363], [4.238, 3.925, 7.57], [1.917, 6.749, 12.091], [4.31, 6.599, 7.45], [2.067, 6.873, 10.526], [3.308, 7.849, 7.16], [3.091, 4.118, 13.219], [1.098, 7.737, 9.374], [9.967, 0.988, 9.971], [7.058, 3.302, 6.05], [8.326, 9.185, 11.077], [2.29, 8.226, 12.709], [5.545, 3.432, 5.433], [0.199, 7.421, 7.947], [9.843, 2.904, 11.958], [9.726, 6.735, 20.228], [4.54, 3.256, 20.382], [4.302, 3.232, 22.433], [0.42, 3.235, 23.908], [5.829, 8.549, 19.777], [3.201, 6.624, 18.852], [5.717, 4.987, 21.95], [3.188, 4.982, 22.145], [2.862, -0.269, 23.956], [6.536, 7.463, 15.242], [6.965, 1.481, 23.534], [0.491, 5.124, 19.742], [8.439, 4.982, 22.146], [6.966, 8.481, 23.534], [7.179, 3.339, 12.239], [1.719, -0.246, 19.583], [7.856, 3.266, 15.403], [8.111, 6.731, 23.957], [5.671, 3.235, 23.906], [5.715, 1.485, 21.948], [8.078, 9.928, 17.629], [1.717, 8.48, 23.535], [6.885, -0.109, 19.254], [6.763, 8.288, 17.807], [1.716, 4.981, 23.536], [4.303, 6.732, 22.435], [9.772, -0.26, 20.364], [1.585, 8.034, 18.06], [1.716, 1.481, 23.534], [0.42, -0.265, 23.907], [9.714, 5.184, 18.248], [9.554, 3.232, 22.434], [9.552, 6.734, 22.434], [0.42, 6.737, 23.91], [0.466, 1.486, 21.95], [8.376, 9.064, 15.766], [7.003, 6.878, 20.038], [8.331, 6.711, 18.522], [5.874, 4.877, 19.783], [3.189, 8.481, 22.146], [1.826, 5.226, 18.118], [3.246, -0.23, 18.1], [8.112, -0.269, 23.956], [10.08, 3.214, 20.188], [1.475, 6.772, 16.406], [6.933, 2.954, 19.547], [2.861, 6.729, 23.958], [3.188, 1.484, 22.144], [7.118, 5.125, 18.197], [8.438, 8.483, 22.146], [4.938, 8.095, 16.309], [2.862, 3.231, 23.959], [1.735, 6.754, 20.234], [9.552, -0.267, 22.432], [4.51, -0.304, 20.272], [5.525, 1.54, 19.82], [9.39, 8.579, 18.406], [4.301, -0.267, 22.433], [5.67, -0.264, 23.906], [0.467, 4.987, 21.951], [8.438, 1.483, 22.144], [5.67, 6.735, 23.909], [0.481, 8.502, 19.753], [0.467, 8.485, 21.95], [4.374, 9.94, 16.468], [4.451, 5.05, 18.419], [6.967, 4.981, 23.535], [5.717, 8.485, 21.951], [4.551, 6.74, 20.354], [8.336, 7.673, 11.616], [8.112, 3.231, 23.958], [0.411, 1.284, 19.916], [8.431, 3.302, 17.863], [9.403, 4.891, 14.366], [4.109, 1.51, 18.33], [3.268, 3.701, 14.735], [0.642, 1.54, 17.114], [4.252, 8.382, 18.418], [9.908, 0.919, 17.969], [0.733, 5.356, 15.366], [2.69, 8.807, 14.084], [7.428, 1.193, 16.672], [8.726, 7.102, 14.084], [6.221, 1.471, 14.422], [6.729, 2.2, 15.647], [3.454, 6.68, 16.574], [4.092, 8.281, 14.418], [1.658, 8.292, 15.105], [5.649, 2.912, 16.452], [0.081, 2.437, 16.073], [1.679, 0.467, 16.781], [8.067, 7.609, 15.34], [3.459, 3.517, 17.017], [8.635, 6.626, 16.41], [4.439, 0.865, 13.009], [1.337, 2.359, 18.278]]}, "notes_on_the_results": {"known_limit": "Where our DFT code holds a lanthanide's 4f shell in the core, it uses pslibrary's PAW files with an added f projector. That projector was set by agreement with VASP, so a repeat in VASP isn't wholly independent. "}, "run_times": ["melt and quench of 2 cells with the learned potential PET-MAD, 64 runs (168 atoms): 2,090 to 5,038 s each on 4 vCPUs (AMD EPYC, Intel Xeon).", "r²SCAN relaxation in our DFT code, 128 runs (168 atoms): 156 to 801 s each on 16 vCPUs (AMD EPYC, Intel Xeon).", "HSE06 single point in our DFT code, 4 runs (168 atoms): 459 to 855 s each on 16 vCPUs (AMD EPYC, Intel Xeon)."]}